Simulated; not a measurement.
{"formula": "AgAlSeS", "space_group": "Cc", "property": "point defect", "of": {"defect": "S vacancy"}, "method": {"name": "HSE06 supercell at one k-point, with the atoms held where r²SCAN left them after a search in PBEsol, and corrected for its size", "program": "VASP 6.6.1, with our DFT code for the band gap and the permittivities, and pydefect 0.10.1 for the correction", "known_error": "Seven anion vacancies' levels were 0.5 eV from measured ones on average."}, "notes": ["Charges from +2 to −2 were calculated, in a supercell of 48 atoms whose images lie 10.7 Å apart. There, at one mean-value k-point, away from Γ, VASP relaxed 13 defect structures with PBEsol, and then, with r²SCAN, the best at each charge that the defect held. A relaxation stops, often at its first step in the second functional, once it is predicted to gain under 4 meV more in the first or 8 meV in the second, and that gain is counted. One that runs out of steps may have up to 50 meV left. The size correction (after Kumagai and Oba) uses a static permittivity of 7.8 to 8.3 by axis.", "VASP then ran HSE06 on six of the defect's structures and on the perfect cell, with the atoms held. Those are the states that were stable in r²SCAN or might become so, and the hybrid hasn't tested any other charge. The valence-band top is the perfect cell's highest level, moved by r²SCAN's step from its k-point to the true top, and the gap of 2.7 eV is HSE06's by our DFT code.", "Only the nearest neighbours are listed, so longer bonds may be left out.", "The remaining notes are on the crystal's structure and ground state.", "r²SCAN puts Cu's and Ag's filled d levels too high, so such a compound's gap is typically 0.6 to 1.1 eV too narrow, and can close."], "caution": "Some of these results are doubtful; see the notes after them.", "values": {"host_band_gap_eV": 2.68, "stable_charges": [2, 0, -1], "transition_levels": [{"charges": "+2/0", "above_valence_band_eV": 0.9, "below_conduction_band_eV": 1.78}, {"charges": "0/-1", "above_valence_band_eV": 2.34, "below_conduction_band_eV": 0.34}]}, "structure": {"cell": {"a": 8.291, "b": 8.303, "c": 6.677, "beta": 127.36}, "sites": [["Ag", "4a", 0, 0.1414, 0], ["Al", "4a", 0.016, 0.3799, 0.5011], ["Se", "4a", 0.1545, 0.1399, 0.747], ["S", "4a", 0.1173, 0.4013, 0.2543]], "relaxed_in": "r²SCAN", "starting_structure": "a calculated one, made by putting other elements into a structure from the Materials Project or the Crystallography Open Database and relaxing it with the learned potential PET-OMat"}, "ground_state": {"method": "r²SCAN", "program": "our DFT code", "energy_above_hull_meV_per_atom": 4, "magnetic_order": "none"}, "notes_on_the_results": {"notes": ["As the Fermi level rises through the gap, the defect's charge goes from +2 to 0, then −1. (+2/0) lies 0.90 eV above the valence-band top and 1.78 eV below the conduction-band bottom. It takes more than one electron at once (negative U), and there the charge +1 lies 0.99 eV higher. (0/−1) lies 2.34 eV above the valence-band top and 0.34 eV below the conduction-band bottom.", "Counting from the valence-band top, the study from r²SCAN's energies, in the same gap, has (+2/0) at 0.79 eV; (0/−1) at 2.32 eV.", "At a charge of +2, its 2 nearest Al (at first 2.27 Å away) move about 0.9 Å outwards, and its 2 nearest Ag (at first 2.55 Å away) move about 0.8 Å outwards. At a charge of 0, one Ag atom nearby moves 1.2 Å towards the site, and then has 1 Ag at 2.68 Å, 1 Se at 2.76 Å, 2 Al at 2.86 Å and 1 S at 2.95 Å, while one other Ag atom moves 1.1 Å towards the site. At a charge of −1, with one unpaired electron and 75% of the atoms' spin on two Al, two Ag, one Se and one S, one Ag atom nearby moves 1.3 Å towards the site, and then has 2 Al at 2.60 to 2.90 Å, 1 Ag at 2.70 Å, 1 Se at 2.77 Å and 1 S at 3.13 Å, while one other Ag atom moves 1.2 Å towards the site.", "HSE06 often makes so wide a gap too narrow, by a few tenths of an eV or, in the widest, by over 2 eV, so levels may lie further from one edge or both than is given, and one just inside the true gap may be missed."]}, "run_times": {"this_property": ["Our DFT code, r²SCAN single point (8 atoms, 60 k-points): 10 s on 4 vCPUs (AMD EPYC).", "Our DFT code, HSE06 single point with band energies (8 atoms, 60 k-points, bands at 3 k-points): 54 s on 16 vCPUs (AMD EPYC).", "Our DFT code, r²SCAN single point with band energies (8 atoms, 5×5×5 k-mesh, bands at 4 k-points): 14 s on 4 vCPUs (AMD EPYC).", "Our DFT code, r²SCAN DFPT Γ-point phonons, permittivity and Born charges with their ground state (8 atoms, 80 k-points, further k-points of its own for the field's response): 42 s on 16 vCPUs (AMD EPYC).", "pydefect, finite-size charge corrections, 22 runs: 2 to 4 s each on 4 vCPUs, summing to 50 s.", "Its runs, timed or not, include those on the perfect crystal, and the semilocal search for the defect's structures."]}}